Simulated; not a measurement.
{"formula": "PdAuSb", "space_group": "I4mm", "property": "Bader charges", "method": {"name": "r²SCAN, with Bader's analysis of the density", "program": "our DFT code", "known_error": "In our tests on over 100 crystals, our DFT code's and VASP's mean charges of an element differed by 0.01 e in the median, and by about 0.3 e at most, in perchlorates, where our DFT code's match a calculation with all the electrons."}, "notes": ["A Bader charge is not an oxidation state: in a salt it's usually smaller, and in an alloy it also counts how the atoms share the space.", "Our own script averages the atoms' charges, and gives any maximum of the density on a bond between two like atoms of a non-metal or metalloid to those atoms.", "Electrons between the atoms, as in an electride, count as an atom's unless the density has a maximum there.", "The values leave out spin–orbit coupling."], "values": {"mean_charges_e": {"Pd": -0.18, "Au": -0.39, "Sb": 0.57}, "mean_basin_volumes_Å3": {"Pd": 17.1, "Au": 20.0, "Sb": 19.1}}, "structure": {"cell": {"a": 3.633, "c": 8.533}, "sites": [["Pd", "2a", 0, 0, 0], ["Au", "2a", 0, 0, 0.3324], ["Sb", "2a", 0, 0, 0.6532]], "relaxed_in": "r²SCAN", "starting_structure": "a calculated one from the Alexandria database"}, "ground_state": {"method": "r²SCAN", "program": "our DFT code", "energy_above_hull_meV_per_atom": 133, "magnetic_order": "none"}, "run_times": {"this_property": ["Our DFT code, r²SCAN single point with Bader charges (3 atoms, 3,888 k-points): 36 s on 4 vCPUs (Intel Xeon)."]}}